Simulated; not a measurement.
{"formula": "LiTiO(PO4)", "space_group": "Pnma", "property": "Bader charges", "method": {"name": "r²SCAN, with Bader's analysis of the density", "program": "our DFT code", "known_error": "In our tests on over 100 crystals, our DFT code's and VASP's mean charges of an element differed by 0.01 e in the median, and by about 0.3 e at most, in perchlorates, where our DFT code's match a calculation with all the electrons."}, "notes": ["Sites are numbered by element in the order of the structure's list, and are given only where an element's atoms differ by 0.05 e or more.", "A Bader charge is not an oxidation state: in a salt it's usually smaller, and in an alloy it also counts how the atoms share the space.", "Our own script averages the atoms' charges, and gives any maximum of the density on a bond between two like atoms of a non-metal or metalloid to those atoms.", "The remaining notes are on the crystal's structure and ground state.", "In a wide-gap oxide of Ti, V, Nb, Ta, Mo or W, the gap in r²SCAN is typically 0 to 15% below the measured edge of absorption, by our tests."], "structure": {"cell": {"a": 7.377, "b": 6.385, "c": 7.244}, "sites": [["Li", "4a", 0, 0, 0], ["Ti", "4c", 0.1654, 0.25, 0.2796], ["P", "4c", 0.374, 0.25, 0.8714], ["O", "4c", 0.0489, 0.25, 0.5141], ["O", "4c", 0.206, 0.25, 0.9984], ["O", "4c", 0.3889, 0.25, 0.3456], ["O", "8d", 0.1282, 0.5563, 0.2464]], "relaxed_in": "r²SCAN", "starting_structure": "a measured one from the Crystallography Open Database"}, "values": {"mean_charges_e": {"Li": 0.91, "Ti": 2.37, "P": 3.9, "O": -1.44}, "charges_of_unlike_sites_e": {"O1": -1.46, "O2": -1.54, "O3": -1.15, "O4": -1.52}, "mean_basin_volumes_Å3": {"Li": 3.1, "Ti": 7.0, "P": 2.7, "O": 14.5}}, "ground_state": {"method": "r²SCAN", "program": "our DFT code", "energy_above_hull_meV_per_atom": 0, "magnetic_order": "none"}, "run_times": {"this_property": ["Our DFT code, r²SCAN single point with Bader charges (32 atoms, 120 k-points): 17 s on 16 vCPUs (AMD EPYC)."]}}